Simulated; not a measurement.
{"formula": "LaSc(PO4)2", "space_group": "P-3m1", "property": "refractive index and optical absorption", "method": {"name": "r²SCAN by independent particles, moved to HSE06's gap, without excitons, local fields, phonons or spin–orbit coupling", "program": "dft", "known_error": "In our tests on 54 crystals with direct gaps over 1.2 eV, it missed the refractive index measured below the gap by 3% on average, while Abbe numbers were about a quarter too high, and absorption near the edge was often only half the measured."}, "notes": ["r²SCAN misplaces the f levels of La, so the transitions from or to them are unreliable.", "The remaining notes are on the crystal's structure and ground state.", "The gap in r²SCAN is typically 20 to 30% too narrow, by our tests."], "structure": {"cell": {"a": 5.171, "c": 6.928}, "sites": [["La", "1a", 0, 0, 0], ["Sc", "1b", 0, 0, 0.5], ["P", "2d", "1/3", "2/3", 0.2259], ["O", "2d", "1/3", "2/3", 0.0059], ["O", "6i", 0.1715, 0.8285, 0.2994]], "relaxed_in": "r²SCAN", "starting_structure": "a calculated one from the Alexandria database"}, "values": {"refractive_index_at_long_wavelengths": 1.72, "electronic_permittivity": 2.97, "refractive_index_at_589_nm": 1.74, "refractive_index_at_589_nm_by_polarisation": {"across c": 1.73, "along c": 1.77}, "birefringence_at_long_wavelengths": 0.037, "birefringence_at_589_nm": 0.037, "abbe_number": 53, "onset_of_direct_absorption_at_1_per_μm_eV": 6.21, "onset_above_band_gap_eV": 0.35, "onset_of_direct_absorption_at_10_per_μm_eV": 6.39, "direct_absorption_at_589_nm_per_μm": 0, "efficiency_of_an_ideal_solar_cell_0.5_μm_thick_by_direct_absorption_percent": 0.0}, "ground_state": {"method": "r²SCAN", "program": "dft", "energy_above_hull_meV_per_atom": 62, "magnetic_order": "none"}, "notes_on_the_results": {"notes": ["Every transition is moved up by 1.39 eV, which makes the least direct gap 5.86 eV, as in HSE06. That is also its band gap.", "The transition across r²SCAN's least direct gap, at A, is forbidden or nearly so: its Kane energy 2|p|²/m is under 0.01 eV. The first transition at that point whose mean Kane energy is 1 eV or more lies 0.99 eV higher.", "Direct absorption that is under 1 per μm, but can still matter in a thick piece, begins at the least direct gap of 5.86 eV.", "The polarisations' onsets lie close together: their spread, from where one reaches 1 per μm to where all do, is 0.05 eV.", "Up to 13 eV, the mean ε₂, smoothed, has peaks of 1.9 at 7.1 eV, 3.0 at 9.4 eV and 3.2 at 10.9 eV.", "The onsets share the error of HSE06's gap. In our tests on crystals other than halides to which it gave 4 to 6 eV, HSE06 missed 14 measured band gaps by 0.4 eV on average, nearly always too narrow, and 28 edges of absorption by as much, either way."]}, "run_times": {"this_property": ["HSE06 single point with band energies (12 atoms, 36 k-points, bands at 3 k-points): 14 s on 16 vCPUs (AMD EPYC).", "r²SCAN single point with independent-particle optics, 2 runs (12 atoms, 144 k-points): 13 s (1 k-point for the optics, 38 empty bands) and 7.5 min (53 empty bands) on 4 vCPUs (AMD EPYC).", "Together these used 35 vCPU-minutes."]}}